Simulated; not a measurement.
{"formula": "Mg2SiO4", "space_group": "Pnma", "property": "the elastic constants, and the bulk, shear and Young's moduli", "method": {"name": "small strains, starting from the crystal as relaxed in r²SCAN+rVV10", "program": "our DFT code", "run_in": "r²SCAN+rVV10", "as_run": ["Our DFT code strained the relaxed crystal, in r²SCAN+rVV10."], "in_general": "The cell is strained slightly along each independent direction, its atoms are relaxed, and the elastic constants are read from the stresses, in the ground state's own method and magnetic order. The moduli are Hill's means for a dense polycrystal at 0 K. They say how a perfect crystal gives at first, and nothing of when it yields or breaks. Our DFT code, VASP or ABINIT gives the forces and stresses, and our own scripts fit the constants to them. Outside our DFT code they also relax the atoms, and they correct VASP's stress for its cutoff."}, "notes": ["Our DFT code strained the relaxed crystal, in r²SCAN+rVV10."], "structure": {"cell": {"a": 10.144, "b": 5.957, "c": 4.745}, "sites": [["Mg", "4a", 0, 0, 0], ["Mg", "4c", 0.2233, 0.25, 0.4909], ["Si", "4c", 0.406, 0.25, 0.926], ["O", "4c", 0.0539, 0.25, 0.7221], ["O", "4c", 0.4084, 0.25, 0.2664], ["O", "8d", 0.1634, 0.5321, 0.2759]], "relaxed_in": "r²SCAN+rVV10", "starting_structure": "a measured one from the Crystallography Open Database"}, "values": {"bulk_modulus_in_GPa": 135, "shear_modulus_in_GPa": 86, "Young's_modulus_in_GPa": 212}, "notes_on_the_results": {"notes": ["Elastic constants in GPa (atoms relaxed under strains of about 1%, x along a and y in the plane of a and b): C₁₁ = 210, C₁₂ = 75.6, C₁₃ = 72.1, C₂₂ = 245, C₂₃ = 73.3, C₃₃ = 340, C₄₄ = 85.7, C₅₅ = 86.5, C₆₆ = 72.1.", "A polycrystal, by Hill's mean: bulk modulus 135 GPa, shear modulus 85.7 GPa, Young's modulus 212 GPa, Poisson's ratio 0.24."]}, "run_times": {"this_calculation": ["Our DFT code, r²SCAN+rVV10 relaxation in a fixed cell for the elastic constants, 7 runs (28 atoms, 90 k-points): from 17 s (3 steps) to 2.7 min (5 steps) on 16 vCPUs, summing to 7.7 min."]}}